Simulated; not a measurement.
{"title": "InCH₃(g) → InCH₃*, on H-covered GaP(001)-2×2", "sort": "adsorption of a growth species", "process": "epitaxy on GaP from the vapour, or its doping, pretreatment or contamination", "equation": "InCH₃(g) → InCH₃*", "surface": "H-covered GaP(001)-2×2: rows of P dimers. One atom of each dimer bears H. In the equation, * marks a group on the surface.", "molecules": ["monomethylindium"], "series": [{"series": "adsorption of a growth species, as the reaction changes (crystal: GaP; face: (001)-2×2; cover: H)", "what_changes": "the reaction", "here": "InCH₃(g) → InCH₃*"}, {"series": "adsorption of a growth species, as the crystal changes (reaction: InCH₃(g) → InCH₃*; face: (001)-2×2; cover: H)", "what_changes": "the crystal", "here": "GaP"}], "method": {"slab": "The slab has 7 atomic layers, and was built at the bulk's r²SCAN+rVV10 lattice constants. Its lowest two layers are held, as is the underside's ending of H on three dangling bonds in four. The top's reconstruction and cover were chosen, and weren't tested against others. For this record DFT relaxed all but the 28 held atoms of the slab's 72 (Ga₂₄P₃₂H₁₆), in a periodic cell of 10.87 by 10.87 Å at 90° (1.18 nm²) that is 25 Å high. Any DFT that went into making the slab beforehand, as for its lattice constants, was done in our DFT code, another plane-wave PAW code.", "dft": "Plane-wave PAW DFT in VASP 6.6.1, with a cutoff of 500 eV, a 2×2 mesh of k-points shifted from Γ by 0.5 and 0.5 of a step, Gaussian smearing of 0.02 eV and a dipole correction. Each gas is one molecule in a box, at the same cutoff. The PAW datasets are VASP's C_GW_new, Ga_d, H_GW, In_d and P_h, whose projectors are applied in real space on slabs. Structures were converged on r²SCAN+rVV10's own forces, to 0.03 eV/Å unless a doubt says otherwise, by our optimiser, in which a learned potential only chooses the next point. Each energy is then a single point from a fresh start, with its total moment held at a whole number. Where a closed shell on a slab had orbitals that polarise easily, or a narrow gap, a start with opposed moments was tried too, and a triplet if that won, if the gap was narrow or, in r²SCAN+rVV10, if one atom had filled and empty levels close together. A molecule with a small gap was tried at other total moments. Other methods began from r²SCAN+rVV10's moments, and on a slab kept an open shell's total. The lowest state is given, and that search can miss a lower one. The values in HSE06-D3(BJ), rev-vdW-DF2 and RPBE are such single points on r²SCAN+rVV10's structures, and not those methods' own minima or saddles. RPBE has no dispersion term, so can put a state that dispersion binds, as it does a large adsorbed molecule, far too high. Short launches in RPBE start each run, seed its spins, and print the charges of r²SCAN+rVV10's orbitals, which they then hold still. Their energies and forces, of which VASP can warn, aren't used.", "search": "Where a state's sites or forms were searched, that was done with the potential PET-MAD (PET-MAD-S 1.6, learned from r²SCAN without spin), with D3(BJ) added. DFT relaxed the lowest few, and its lowest is given, passing over any that were seen to have split or swapped atoms. A lower form may exist. Further starts, with the atom inside an opened dimer, were built by rule. The potential also began with the molecule inside the surface's bonds, and from the forms that like molecules took on like faces."}, "known_errors": ["This sort of step hasn't been checked against measurements. Where 17 of our saddles' energies from the gas were set against experiments, mostly for small molecules on silicon and metals, r²SCAN+rVV10 was off by 0.38 eV on average (70% of their mean size), and too low in 16. On the same structures the error was 0.30 eV (55%) in rev-vdW-DF2, 0.28 eV (51%) in RPBE. These checks, and any counts of repeated searches, are from calculations in our DFT code, another code. On our DFT code's structures for 81 cases, VASP's barriers and energies differed from that code's by a mean 0.016 eV in r²SCAN+rVV10 (1.4% of their mean size), by 0.009 eV or less in HSE06-D3(BJ) and RPBE (under 1%), and by 0.031 eV in rev-vdW-DF2 (3%). In the 38 quickest of 64 cases that were repeated whole, r²SCAN+rVV10's values differed by a median 0.013 eV (1%). But three of those searches ended with another path or site, and had values up to fourfold, or 1.5 eV, apart.", "In our DFT code, a finer k-mesh moved barriers and reaction energies by under 0.01 eV on average (under 1%), and by 0.17 eV at most.", "Energies are electronic ones, extrapolated to no smearing, with no zero-point, thermal or entropy terms and no spin–orbit coupling. They hold for this slab and coverage, and the slab's size wasn't varied for this case."], "doubts": ["Some of these results are doubtful; see the notes after them."], "values": [{"quantity": "adsorption energy", "definition": "The energy with the molecule in the lowest place that was found, less that of the surface and the molecule apart, so it's negative where it binds. No path from the gas was calculated. Forms in which its metal takes a lattice atom's site, or its ligand passes to the surface, can lie lower, and were passed over. Forms in which it takes a covering atom from the surface, which can lie lower, were passed over.", "eV": {"r²SCAN+rVV10": -2.06, "HSE06-D3(BJ)": -2.14, "rev-vdW-DF2": -1.72, "RPBE": -1.2}, "agreement": "The slab's 3 methods with dispersion agree on the sign, and span 0.42 eV, or 20% of r²SCAN+rVV10's value. RPBE, without dispersion, has the same sign as r²SCAN+rVV10."}], "notes": ["HSE06-D3(BJ)'s exact exchange is on VASP's coarser grid (PRECFOCK = Fast). "], "states": {"about": "All of these are r²SCAN+rVV10's, unless a key names another method. An atom's number is its place in the cell, and a bonded neighbour is any atom within about 1.3 times the sum of the covalent radii, which at a saddle can be a mere contact. A slab's gap and edges are those of the whole thin slab at its k-points, surface states and underside included, so they aren't the material's own. Those points omit Γ, so they can overstate even the slab's gap, and serve only to compare states. Where a molecule has no bound empty level, its LUMO is a state of its box. The dipole is the whole cell's, and is positive where its positive end is on top. Bader's charges are left out where their basins were doubtful, and on a slab with covalent bonds between like atoms, where their signs can mislead. Hirshfeld's are on another scale, and are usually several times smaller. ", "each": [{"state": "the surface", "formula": "Ga₂₄P₃₂H₁₆", "forms_relaxed_by_dft": 1, "gap_eV": {"r²SCAN+rVV10": 1.89, "HSE06-D3(BJ)": 2.46}, "band_edges_from_the_vacuum_eV": {"r²SCAN+rVV10": {"highest_filled": -5.05, "lowest_empty": -3.16}, "HSE06-D3(BJ)": {"highest_filled": -5.35, "lowest_empty": -2.9}}, "dipole_e_Å": -0.24}, {"state": "InCH₃ in the gas", "formula": "InCH₃", "bonded_neighbours_Å": {"In1": "C2 2.24", "C2": "H4 1.10, H5 1.10, H3 1.10, In1 2.24"}, "hirshfeld_charges_e": {"In1": 0.27, "C2": -0.3}, "homo_lumo_gap_eV": {"r²SCAN+rVV10": 2.74, "HSE06-D3(BJ)": 3.21}}, {"state": "InCH₃ on the surface", "formula": "Ga₂₄InP₃₂CH₁₉", "forms_relaxed_by_dft": 12, "bonded_neighbours_Å": {"In73": "C74 2.15, P5 2.48, P4 2.53", "C74": "H76 1.09, H77 1.09, H75 1.09, In73 2.15"}, "hirshfeld_charges_e": {"In73": 0.42, "C74": -0.23}, "gap_eV": {"r²SCAN+rVV10": 1.78, "HSE06-D3(BJ)": 2.33}, "band_edges_from_the_vacuum_eV": {"r²SCAN+rVV10": {"highest_filled": -4.73, "lowest_empty": -2.94}, "HSE06-D3(BJ)": {"highest_filled": -5.04, "lowest_empty": -2.71}}, "dipole_e_Å": -0.01, "positions_Å": "P4 6.79 4.15 14.98; P5 3.87 7.08 15.24; In73 5.39 5.59 16.52; C74 5.72 5.39 18.63; H75 6.60 5.98 18.90; H76 4.86 5.75 19.20; H77 5.92 4.34 18.87"}]}, "notes_on_the_results": {"doubts": ["With the molecule on it, the slab's own P4–P5 parted, so the adsorption energy includes that opening."]}, "run_times": ["relaxations with the learned potential PET-MAD and D3(BJ), 2 runs (77 atoms): 80 to 218 s each on 8 vCPUs (AMD EPYC, Intel Xeon).", "r²SCAN+rVV10 relaxation in VASP, with the learned potential PET-MAD choosing the steps, 13 runs (72 to 77 atoms): 525 to 1,940 s each on 32 vCPUs (AMD EPYC, Intel Xeon).", "r²SCAN+rVV10 single point in VASP, after a rough start in RPBE, 13 runs (72 to 77 atoms): 333 to 2,472 s each on 32 vCPUs (AMD EPYC, Intel Xeon).", "rev-vdW-DF2 single point in VASP, after a rough start in RPBE, 2 runs (72 to 77 atoms): 294 to 347 s each on 16 vCPUs (AMD EPYC, Intel Xeon).", "RPBE single point in VASP, after a rough start in RPBE, 2 runs (72 to 77 atoms): 257 to 258 s each on 16 vCPUs (AMD EPYC, Intel Xeon).", "HSE06-D3(BJ) single point in VASP, after a rough start in RPBE, 2 runs (72 to 77 atoms): 1,588 to 2,127 s each on 32 vCPUs (AMD EPYC).", "r²SCAN+rVV10 relaxation of a molecule in VASP, with the learned potential PET-MAD choosing the steps (5 atoms): 297 s on 8 vCPUs (Intel Xeon).", "r²SCAN+rVV10 single point of a molecule in VASP, after a rough start in RPBE (5 atoms): 162 s on 8 vCPUs (AMD EPYC).", "rev-vdW-DF2 single point of a molecule in VASP, after a rough start in RPBE (5 atoms): 130 s on 8 vCPUs (AMD EPYC).", "RPBE single point of a molecule in VASP, after a rough start in RPBE (5 atoms): 64 s on 8 vCPUs (AMD EPYC).", "HSE06-D3(BJ) single point of a molecule in VASP, after a rough start in RPBE (5 atoms): 86 s on 8 vCPUs (AMD EPYC)."]}